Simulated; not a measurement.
{"material": "amorphous Co₇₉Hf₁₆Ta₅", "nominal_atomic_percent": {"Co": 79.0, "Hf": 16.0, "Ta": 5.0}, "how_its_cells_were_made": "The learned potential PET-OMat-S 1.0 cooled 4 melts of about 100 atoms (starting temperature 1900 to 2100 K) at 15 to 16 K/ps, with its pressure corrected to DFT's, to 45% of their starting temperature, and then to 300 K in a few ps. VASP, in r²SCAN at one k-point, with collinear spin from a ferromagnetic start, then relaxed each glass's atoms and volume at 0 K. So fast a quench leaves more disorder than a real glass has, and the composition may really crystallise or unmix.", "cell": "Number 1 of 4. One cell's values scatter about the glass's.", "atoms_in_the_cell": {"Co": 79, "Hf": 16, "Ta": 5}, "structure": {"method": "A learned potential's quench, relaxed in r²SCAN by VASP.", "cubic_cell_side_angstrom": 10.85, "positions_angstrom": {"Co": [[8.47, 9.13, 4.48], [2.26, 8.7, 4.38], [6.13, 4.26, 7.83], [10.4, 3.69, 7.84], [3.61, 7.83, 2.73], [7.45, 10.01, 0.81], [1.37, 7.75, 6.29], [0.7, 9.5, 7.98], [3.65, 10.21, 2.83], [0.75, 8.42, 10.5], [4.81, 8.84, 0.72], [3.09, 6.39, 4.93], [6.76, 2.77, 1.01], [9.51, 5.07, 2.91], [0.08, 5.67, 6.14], [7.07, 7.78, 0.33], [0.86, 10.24, 5.83], [2.99, 0.08, 4.97], [6.52, 1.84, 7.73], [5.77, 2.73, 5.75], [2.05, 5.41, 7.16], [7.07, 0.8, 9.94], [10.72, 8.87, 4.2], [4.87, 0.34, 6.45], [7.32, 6.72, 2.97], [3.22, 5.01, 10.78], [9.87, 3.58, 1.0], [7.11, 10.51, 7.76], [5.88, 6.41, 6.93], [1.22, 1.77, 4.89], [3.47, 2.31, 5.5], [3.0, 9.39, 6.73], [10.7, 1.41, 6.8], [6.08, 9.5, 9.73], [9.75, 4.95, 9.72], [4.88, 0.43, 8.75], [2.08, 1.01, 1.0], [5.42, 2.62, 9.75], [1.34, 4.43, 9.29], [5.28, 0.43, 4.1], [5.82, 4.6, 2.27], [4.55, 8.58, 5.05], [6.6, 9.7, 5.66], [2.89, 7.31, 0.51], [1.73, 3.07, 7.12], [5.76, 2.45, 3.24], [8.81, 1.3, 0.65], [3.8, 4.64, 8.59], [4.26, 3.13, 1.17], [4.37, 4.1, 4.11], [1.21, 10.77, 9.78], [7.0, 7.43, 5.3], [9.26, 10.16, 6.73], [0.89, 3.98, 2.93], [7.45, 5.89, 9.23], [1.27, 10.57, 3.17], [2.51, 9.63, 0.95], [9.09, 7.27, 10.28], [8.24, 3.04, 6.77], [8.37, 2.83, 2.79], [4.29, 2.55, 7.59], [7.12, 0.8, 2.41], [2.38, 6.72, 9.18], [5.64, 4.67, 10.6], [5.19, 6.46, 3.94], [5.24, 8.93, 7.49], [2.27, 0.76, 7.4], [3.65, 7.14, 7.18], [0.1, 10.36, 1.02], [9.83, 7.99, 6.31], [10.1, 0.41, 4.52], [9.11, 10.49, 2.56], [5.21, 6.6, 1.38], [8.9, 1.2, 8.24], [1.69, 3.37, 0.85], [9.12, 6.63, 4.55], [2.04, 4.21, 4.95], [4.26, 4.7, 6.29], [1.2, 8.18, 2.14]], "Hf": [[5.09, 6.91, 9.49], [3.23, 9.38, 9.34], [7.98, 3.28, 9.52], [10.83, 2.07, 9.96], [9.37, 9.84, 9.77], [6.21, 9.06, 2.95], [10.82, 6.94, 8.48], [7.11, 4.55, 4.54], [10.11, 3.49, 4.97], [7.96, 5.34, 0.95], [0.51, 5.84, 0.72], [4.96, 0.61, 0.85], [8.54, 5.47, 7.0], [9.43, 8.04, 1.94], [7.74, 1.13, 5.11], [2.95, 2.16, 9.69]], "Ta": [[3.05, 5.25, 2.42], [0.68, 6.41, 3.84], [10.79, 1.75, 2.36], [7.69, 8.07, 8.0], [2.96, 2.1, 3.03]]}}, "density": {"method": "The volume that VASP's r²SCAN gave after the learned potential's quench.", "known_error": "Against 31 measured amorphous metals it was 3% high on average, and its root-mean-square error in a change was 9%.", "g_per_cm3": 10.9}}